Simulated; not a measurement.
{"formula": "Er2MnC4", "space_group": "P-1", "property": "magnetic ground state among collinear orders", "method": {"name": "r²SCAN", "program": "our DFT code", "known_error": "On metals of V to Ni other than oxides and halides in our tests, it told rightly whether a magnet has a net moment or is an antiferromagnet in 82 of 96, made strong magnets' net moments 14% too large on average, and gave moments to 13 of 22 that have no magnetic order. Its competing phases and elements may have used one too. Put on one zero, their energies agreed within 0.13 meV per atom in nine of ten, but about one magnetic run in fifty ended in another state."}, "notes": ["The moments are spins alone, and a site's is that within a sphere whose radius is about 0.4 of its atom's shortest bond.", "A label such as C1 counts that element's sites, in the structure's order.", "Er is calculated as trivalent, with its 4f electrons held in the core, so their moment and levels are left out. Its PAW file is pslibrary's, regenerated with an added f projector that was set by agreement with VASP.", "r²SCAN can give a metal moments that are too large, or that the real one lacks, and can choose the wrong order."], "caution": "Some of these results are doubtful; see the notes after them.", "values": {"magnetic_order_without_4f_moments": "antiferromagnetic", "kind_of_order_is_decided_in_this_method": true, "net_moment_without_4f_moments_μB_per_formula_unit": 0.0, "site_moments_without_4f_moments_μB": {"Mn": [2.12, -2.12], "C1": [0.06, -0.06]}, "list_of_orders": [{"order": "spins opposed in half of the Mn–Mn pairs at 2.49 Å and all at 6.03 Å (1.7 μB on Mn)", "energy_meV_per_magnetic_atom": -22}, {"order": "the ground state's order (spins opposed in half of the Mn–Mn pairs at 2.49 Å and half at 6.03 Å)", "energy_meV_per_magnetic_atom": -22}, {"order": "spins opposed in none of the Mn–Mn pairs at 2.49 Å and all at 6.03 Å (1.3 μB on Mn)", "energy_meV_per_magnetic_atom": -19.5}, {"order": "spins opposed in all of the Mn–Mn pairs at 2.49 Å and half at 6.03 Å", "energy_meV_per_magnetic_atom": -19.3}, {"order": "parallel spins (1.2 μB on Mn)", "energy_meV_per_magnetic_atom": 0}]}, "structure": {"cell": {"a": 5.041, "b": 6.511, "c": 6.533, "alpha": 71.17, "beta": 67.42, "gamma": 67.79}, "sites": [["Er", "2i", 0.1463, 0.2017, 0.0091], ["Er", "2i", 0.3512, 0.4898, 0.2997], ["Mn", "2i", 0.2481, 0.004, 0.5009], ["C", "2i", 0.0559, 0.7416, 0.5957], ["C", "2i", 0.1319, 0.5257, 0.7157], ["C", "2i", 0.3708, 0.7795, 0.9762], ["C", "2i", 0.4125, 0.906, 0.7616]], "relaxed_in": "r²SCAN", "starting_structure": "a calculated one from the Materials Project"}, "ground_state": {"method": "r²SCAN", "program": "our DFT code", "energy_above_hull_meV_per_atom": 20}, "notes_on_the_results": {"notes": ["By their coarse meshes of k-points, the list's energies can be several meV off.", "The crystal's relaxation began in space group Ibam with 14 atoms in the primitive cell, and didn't keep that symmetry.", "Spins are opposed in half of the Mn–Mn pairs at 2.52 Å. The spins form (110) layers 2.1 Å apart, two up and two down.", "This is the lowest state found from 15 collinear starts. The list's distances and energies, per Mn, are from rougher runs with fewer k-points, on the structure relaxed from parallel spins. With the two compared states relaxed and with the full k-points, this state lies 82 meV per Mn below parallel spins. The order that is lowest in the list ends 24 meV per Mn above this one. The list leaves out further states, from −16.4 up.", "This order ends lower than in the list, after a relaxation that strains the crystal by up to 1.5% and shifts atoms by up to 0.13 Å."]}}